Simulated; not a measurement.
{"material": "amorphous Si₈₈B₁₂ oxynitride with 80% N", "family": "silicate glasses and oxynitrides", "design": {"base": "Si", "second": "B", "second_percent": 12, "third": null, "third_percent": 0, "fourth": null, "fourth_percent": 0, "nitrogen": 80}, "nominal_atomic_percent": {"B": 5.03, "N": 46.47, "O": 11.62, "Si": 36.89}, "method": "One cell of this glass, which learned potentials quenched from the melt and DFT then relaxed. One cell's values scatter about the glass's. Springs kept the hot anions from pairing. So fast a quench leaves more disorder than a real glass has, and the composition may really crystallise or unmix. VASP then calculated the cells in r²SCAN+rVV10 at one k-point, without spin. A cell counts as relaxed if no force is over 0.15 eV/Å. A learned potential proposes how the ions follow a strain or a field, and directions in which it slides are pinned. That can leave one cell's modulus a fifth too high. The moduli are Voigt's averages, an upper bound. Neighbours are counted within 1.32 times the cation's usual distance to its three nearest anions, and their means are over the cations. The mean bond length averages each kind of bond's median. The formation energy is from the elements' crystals and molecules, whose runs had their own cutoff and k-meshes, with no correction. The electrons' responses are plain r²SCAN's. The spectrum is of independent electrons on a finer mesh, with the empty bands raised by HSE06's shift. Tauc's line is fitted where α is 30,000 to 200,000 per cm, and no gap is given where it ends well below the cells' lowest transitions. The index is at 633 nm, from ε∞ in a finite field, with that spectrum's dispersion.", "check_against_measurements": {"summary": "Against measurements on dense films and bulk glasses of oxides and oxynitrides, this method's mean error, and its root-mean-square error in a change, were: density 1% low and 5% (45 cases); Young's modulus 18% low and 21% (29 cases); index 1% high and 3% (34 cases); dielectric constant κ 3% low and 37% (76 cases); Tauc gap 13% low and 23% (31 cases, and 1 with no value). Over amorphous materials of all sorts, they were 1% high and 2% for 50 bond lengths, and 1% high and 13% for 53 coordination numbers. No formation energy or thermal conductivity was compared.", "properties": {"density": {"bar": "met", "least_change_taken_as_resolved": "12%"}, "Young's modulus": {"bar": "missed, with an error in a change of 21% (23% among films), against a bar of 11% and 64% for predicting no change", "least_change_taken_as_resolved": "26%"}, "refractive index": {"bar": "missed, with an error in a change of 4.1% among films, against a bar of 3.5% and 19% for predicting no change", "least_change_taken_as_resolved": "7%"}, "dielectric constant κ": {"bar": "missed, with an error in a change of 37% (45% among films), against a bar of 15% and 90% for predicting no change", "least_change_taken_as_resolved": "45%"}, "Tauc gap": {"bar": "missed, with an error in a change of 23%, against a bar of 9% and 39% for predicting no change", "least_change_taken_as_resolved": "26%"}, "mean bond length": {"bar": "missed, with an error in a change of 2.7% among films, against a bar of 2% and 22% for predicting no change", "least_change_taken_as_resolved": "4%"}, "mean coordination number": {"bar": "missed, with an error in a change of 13% (15% among films), against a bar of 10% and 69% for predicting no change", "least_change_taken_as_resolved": "17%"}}}, "atoms_in_the_cell": {"B": 5, "N": 47, "O": 11, "Si": 37}, "density_g_per_cm3": 2.84, "youngs_modulus_gpa": 216.276, "mean_coordination": 3.881, "mean_bond_length_angstrom": 1.702, "formation_energy_ev_per_atom": -1.376, "bulk_modulus_gpa": 139.684, "shear_modulus_gpa": 87.072, "failures": [], "structure_from_the_learned_potential": {"cubic_cell_side_angstrom": 10.42, "positions_angstrom": {"B": [[0.171, 0.675, 9.917], [9.805, 8.911, 8.864], [6.555, 5.056, 8.567], [2.818, 3.206, 7.34], [10.266, 7.285, 5.634]], "N": [[9.748, 7.399, 8.747], [10.28, 0.984, 6.027], [1.125, 4.703, 4.613], [10.414, 9.651, 9.948], [7.883, 5.075, 8.013], [4.936, 9.526, 0.657], [7.599, 1.172, 6.378], [10.179, 1.422, 0.719], [3.988, 5.169, 3.926], [10.23, 7.325, 4.145], [0.59, 8.321, 6.395], [8.745, 1.028, 3.336], [0.948, 2.037, 3.116], [7.647, 0.46, 0.852], [10.104, 3.569, 7.262], [3.208, 4.331, 6.533], [5.567, 4.171, 1.849], [4.922, 7.879, 4.988], [6.933, 7.827, 10.384], [8.056, 8.721, 2.55], [5.432, 1.846, 10.359], [1.49, 5.905, 10.348], [3.311, 0.225, 9.229], [5.425, 6.986, 2.216], [5.382, 5.592, 7.832], [9.888, 7.404, 0.929], [0.221, 9.627, 2.458], [9.636, 6.131, 6.26], [3.18, 9.361, 6.48], [5.018, 0.892, 7.673], [7.9, 3.159, 1.054], [2.725, 7.182, 8.15], [9.534, 4.771, 9.951], [10.398, 4.434, 2.033], [3.914, 2.253, 3.165], [8.415, 2.152, 8.985], [2.645, 3.809, 1.749], [5.147, 0.518, 5.179], [9.016, 9.495, 5.025], [2.204, 8.574, 0.509], [3.753, 3.163, 8.444], [2.278, 6.769, 5.305], [6.964, 10.203, 8.96], [7.924, 5.846, 1.625], [4.253, 6.849, 10.147], [5.137, 8.471, 8.193], [9.248, 9.798, 7.842]], "O": [[2.584, 0.811, 1.273], [0.537, 1.373, 8.794], [5.708, 3.132, 6.449], [6.272, 4.31, 9.666], [1.85, 6.329, 2.491], [6.491, 5.706, 3.998], [1.99, 2.247, 6.895], [3.652, 9.946, 3.589], [6.08, 0.523, 2.794], [7.498, 7.695, 7.545], [9.414, 3.594, 4.587]], "Si": [[9.493, 8.767, 3.546], [4.122, 9.855, 7.855], [1.524, 5.069, 1.448], [4.446, 6.931, 8.415], [8.968, 3.82, 8.579], [10.082, 4.52, 5.807], [8.556, 1.791, 0.293], [1.239, 6.491, 3.958], [2.246, 7.907, 6.635], [3.25, 9.987, 0.389], [8.072, 0.669, 8.014], [7.573, 0.011, 2.474], [5.12, 6.677, 3.938], [6.442, 5.583, 2.366], [8.658, 6.58, 7.626], [8.919, 4.539, 1.128], [6.223, 3.305, 0.531], [10.07, 9.706, 6.364], [4.126, 3.931, 2.724], [4.698, 0.807, 3.592], [0.251, 3.58, 3.494], [0.454, 1.987, 7.274], [6.168, 0.244, 0.046], [4.308, 1.665, 9.015], [2.459, 2.129, 2.244], [5.871, 1.467, 6.349], [0.516, 8.803, 0.959], [2.829, 5.134, 5.152], [10.277, 6.345, 10.002], [4.715, 4.122, 7.299], [5.311, 7.789, 0.73], [4.248, 9.372, 5.075], [2.591, 7.167, 9.954], [8.162, 7.547, 1.231], [6.751, 8.534, 8.742], [10.275, 0.897, 2.413], [8.768, 0.816, 5.102]]}}, "structure_relaxed_by_dft": {"cubic_cell_side_angstrom": 10.406, "positions_angstrom": {"B": [[0.18, 0.679, 9.9], [9.802, 8.901, 8.85], [6.552, 5.061, 8.551], [2.804, 3.2, 7.327], [10.248, 7.27, 5.623]], "N": [[9.745, 7.384, 8.729], [10.251, 0.98, 6.024], [1.122, 4.692, 4.602], [10.405, 9.643, 9.938], [7.876, 5.068, 7.996], [4.929, 9.513, 0.663], [7.583, 1.178, 6.364], [10.169, 1.426, 0.716], [3.991, 5.161, 3.925], [10.218, 7.313, 4.133], [0.579, 8.304, 6.383], [8.735, 1.03, 3.323], [0.952, 2.029, 3.123], [7.638, 0.46, 0.846], [10.092, 3.564, 7.247], [3.193, 4.336, 6.527], [5.562, 4.17, 1.848], [4.911, 7.861, 4.997], [6.924, 7.812, 10.36], [8.042, 8.711, 2.534], [5.42, 1.85, 10.351], [1.495, 5.88, 10.329], [3.301, 0.225, 9.228], [5.43, 6.982, 2.222], [5.378, 5.595, 7.815], [9.875, 7.391, 0.917], [0.22, 9.608, 2.452], [9.617, 6.121, 6.241], [3.165, 9.354, 6.474], [5.0, 0.897, 7.667], [7.885, 3.155, 1.058], [2.719, 7.17, 8.142], [9.529, 4.757, 9.94], [10.386, 4.424, 2.035], [3.915, 2.244, 3.167], [8.401, 2.16, 8.974], [2.647, 3.798, 1.756], [5.14, 0.512, 5.18], [9.002, 9.482, 5.007], [2.205, 8.551, 0.511], [3.728, 3.166, 8.443], [2.268, 6.76, 5.302], [6.955, 10.195, 8.943], [7.916, 5.84, 1.613], [4.256, 6.842, 10.133], [5.127, 8.471, 8.179], [9.235, 9.783, 7.835]], "O": [[2.575, 0.803, 1.281], [0.552, 1.377, 8.774], [5.694, 3.135, 6.462], [6.255, 4.302, 9.64], [1.853, 6.316, 2.48], [6.496, 5.697, 3.999], [1.992, 2.24, 6.855], [3.645, 9.919, 3.589], [6.07, 0.514, 2.795], [7.486, 7.687, 7.529], [9.392, 3.582, 4.577]], "Si": [[9.478, 8.745, 3.535], [4.105, 9.847, 7.849], [1.522, 5.052, 1.442], [4.443, 6.929, 8.398], [8.962, 3.818, 8.57], [10.055, 4.515, 5.799], [8.547, 1.793, 0.294], [1.238, 6.485, 3.944], [2.23, 7.899, 6.632], [3.245, 9.964, 0.397], [8.064, 0.677, 8.001], [7.562, 0.01, 2.464], [5.12, 6.666, 3.942], [6.446, 5.575, 2.365], [8.649, 6.571, 7.61], [8.909, 4.528, 1.129], [6.211, 3.309, 0.527], [10.049, 9.685, 6.354], [4.129, 3.924, 2.728], [4.692, 0.798, 3.596], [0.253, 3.568, 3.492], [0.46, 1.985, 7.255], [6.156, 0.248, 0.042], [4.291, 1.669, 9.01], [2.459, 2.12, 2.253], [5.861, 1.47, 6.349], [0.519, 8.785, 0.955], [2.827, 5.135, 5.146], [10.27, 6.329, 9.982], [4.693, 4.129, 7.302], [5.309, 7.781, 0.733], [4.239, 9.355, 5.08], [2.593, 7.143, 9.946], [8.151, 7.538, 1.22], [6.743, 8.53, 8.726], [10.267, 0.893, 2.408], [8.752, 0.813, 5.085]]}}, "run_times": ["melt and quench on the learned potential PET-MAD-S 1.6 (with VASP's single points, to correct its pressure), 6 runs (98 to 100 atoms): 10,245 to 10,602 s each on 4 vCPUs (AMD EPYC).", "r²SCAN+rVV10 relaxation in VASP, 6 runs (98 to 100 atoms): 248 to 352 s each on 16 vCPUs (AMD EPYC).", "r²SCAN response to a field in VASP, 4 runs (98 to 100 atoms): 665 to 1,272 s each on 16 vCPUs (AMD EPYC).", "r²SCAN+rVV10 force constants in VASP, 4 runs (98 to 100 atoms): 385 to 888 s each on 16 vCPUs (AMD EPYC).", "r²SCAN+rVV10 elastic constants in VASP, 6 runs (98 to 100 atoms): 385 to 816 s each on 16 vCPUs (AMD EPYC, Intel Xeon).", "HSE06 levels in VASP, 4 runs (98 to 100 atoms): 88 to 172 s each on 16 vCPUs (AMD EPYC).", "r²SCAN optical spectrum in VASP, 4 runs (98 to 100 atoms): 206 to 525 s each on 16 vCPUs (AMD EPYC, Intel Xeon)."]}